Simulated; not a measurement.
{"formula": "Li5Sr2Ag5", "space_group": "Pmmm", "property": "electric field gradients and quadrupole couplings", "method": {"name": "r²SCAN", "program": "dft", "known_error": "In our tests on 74 crystals, 83 quadrupole couplings of various elements lay typically 10% from the measured ones, and within 25% four times in five, though small ones can be far off."}, "notes": ["The gradients are for atoms at rest. Vzz is the tensor's principal value of largest size. A coupling is the size of eQVzz/h, for the isotope's tabulated quadrupole moment Q (Stone, IAEA, INDC(NDS)-0833, 2021). A site's number counts its element's sites in the structure's order."], "caution": "Some of these results are doubtful; see the notes after them.", "values": {"sites": {"Li1": {"Vzz_1e21_V_per_m2": 0.15, "asymmetry": 0.02, "Vzz_axis": "along b", "isotope": "7Li", "quadrupole_coupling_size_MHz": 0.14, "highest_NQR_line_MHz": 0.07}, "Li2": {"Vzz_1e21_V_per_m2": 0.14, "asymmetry": 0.12, "Vzz_axis": "at 48° to its shortest bond (to Li)", "isotope": "7Li", "quadrupole_coupling_size_MHz": 0.138, "highest_NQR_line_MHz": 0.069}, "Sr1": {"Vzz_1e21_V_per_m2": 3.84, "asymmetry": 0.11, "isotope": "87Sr", "quadrupole_coupling_size_MHz": 28.3, "highest_NQR_line_MHz": 4.71}, "Sr2": {"Vzz_1e21_V_per_m2": 4.94, "asymmetry": 0.4, "isotope": "87Sr", "quadrupole_coupling_size_MHz": 36.4, "highest_NQR_line_MHz": 5.99}, "Ag1": {"Vzz_1e21_V_per_m2": 7.53, "asymmetry": 0.01}, "Ag2": {"Vzz_1e21_V_per_m2": -2.46, "asymmetry": 0.77}, "Ag3": {"Vzz_1e21_V_per_m2": -4.27, "asymmetry": 0.3}}}, "structure": {"cell": {"a": 4.594, "b": 5.595, "c": 10.077}, "sites": [["Li", "1a", 0, 0, 0], ["Li", "4u", 0, 0.2531, 0.257], ["Sr", "1d", 0.5, 0, 0.5], ["Sr", "1f", 0.5, 0.5, 0], ["Ag", "1g", 0, 0.5, 0.5], ["Ag", "2s", 0.5, 0, 0.1731], ["Ag", "2t", 0.5, 0.5, 0.3267]], "relaxed_in": "r²SCAN", "starting_structure": "a calculated one from the Alexandria database"}, "ground_state": {"method": "r²SCAN", "program": "dft", "energy_above_hull_meV_per_atom": 12, "magnetic_order": "none"}, "notes_on_the_results": {"notes": ["At Sr1, Sr2, Ag1, Ag2 and Ag3, a coarser mesh of k-points may change the gradient by up to a quarter, or by 0.04 × 10²¹ V/m² where it is small."]}, "run_times": {"this_property": ["r²SCAN single point with electric field gradients, 2 runs (12 atoms): 9 s (360 k-points) and 16 s (720 k-points) on 16 vCPUs (Intel Xeon)."]}}